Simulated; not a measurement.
{"formula": "ZnS", "space_group": "P6_3mc", "property": "point defect", "of": {"defect": "Fe on Zn's site", "site": ["Zn", "2b", "1/3", "2/3", 0.4001]}, "method": {"name": "r²SCAN supercell at one k-point, searched from several starting structures in PBEsol, corrected for its size, and set against HSE06's band edges", "program": "VASP 6.6.1, with our DFT code for the band edges and the permittivity, and pydefect 0.10.1 for the correction", "known_error": "Twenty-nine levels of Ti to Cu, nearly all in tetrahedral semiconductors, were 0.2 eV from measured ones on average, but both in gaps of over 3.5 eV were 0.8 too high; formation energies were 0.5 eV off for Schottky and Frenkel pairs, nearly all in halides, and a like calculation of neutral oxygen vacancies was 0.8 eV off."}, "notes": ["An electron that might trap itself beside it wasn't sought. Only the nearest neighbours are listed, so longer bonds may be left out.", "The remaining notes are on the crystal's structure and ground state.", "The gap in r²SCAN is typically 20 to 30% too narrow, by our tests."], "caution": "Some of these results are doubtful; see the notes after them.", "structure": {"cell": {"a": 3.811, "c": 31.137}, "sites": [["Zn", "2a", 0, 0, 0], ["Zn", "2a", 0, 0, 0.2002], ["Zn", "2b", "1/3", "2/3", 0.1001], ["Zn", "2b", "1/3", "2/3", 0.4001], ["Zn", "2b", "1/3", "2/3", 0.8001], ["S", "2a", 0, 0, 0.0749], ["S", "2a", 0, 0, 0.2751], ["S", "2b", "1/3", "2/3", 0.1752], ["S", "2b", "1/3", "2/3", 0.475], ["S", "2b", "1/3", "2/3", 0.8751]], "relaxed_in": "r²SCAN", "starting_structure": "a measured one from the Crystallography Open Database"}, "values": {"stable_charges": null, "transition_levels": null, "formation_energy_with_fermi_level_at_valence_band_top_eV": null, "formation_energy_with_fermi_level_in_mid_gap_eV": null}, "ground_state": {"method": "r²SCAN", "program": "our DFT code", "energy_above_hull_meV_per_atom": 0, "magnetic_order": "none"}, "notes_on_the_results": {"notes": ["Charges from +2 to −2 were calculated, in a supercell of 180 atoms whose images lie 11.4 Å apart. There, at one mean-value k-point, away from Γ, VASP relaxed 28 defect structures with PBEsol, and then, with r²SCAN, the best at each charge that the defect held. A relaxation stops, often at its first step in the second functional, once it is predicted to gain under 4 meV more in the first or 8 meV in the second, and that gain is counted. One that runs out of steps may have up to 50 meV left. The size correction (after Kumagai and Oba) uses a static permittivity of 8.5 to 8.6 by axis. Of three sites it is on the one that is lowest at a charge of 0, by 0.02 and 0.04 eV in PBEsol. Its other charges were started only there, and on another site its levels may differ. Of the five sites that Zn has, only three were calculated.", "The band edges are HSE06's, by our DFT code, 3.4 eV apart. Aligned by the mean electrostatic potential, HSE06's valence-band top lies 0.46 eV below r²SCAN's, and its conduction-band bottom 0.20 eV above r²SCAN's, whose gap is 2.72 eV with the supercell's settings. Unless it is said below, a deep level stays put while those edges move, so its depth changes by that edge's shift.", "The defect's levels aren't settled, since at a charge of +2 and −2 a run didn't finish or didn't settle.", "The study goes on without counting those runs of the defect, so none of the numbers below is settled. That leaves no calculated state at a charge of −2, though one there may be stable. It may lie far lower, so any formation energy below may be far too high, and any charge beyond those that were calculated is a guess. As the Fermi level rises through the gap, the defect's charge goes from +1 to 0, then −1. (+1/0) lies 1.10 eV above the valence-band top and 2.28 eV below the conduction-band bottom. (0/−1) lies 2.87 eV above the valence-band top and 0.51 eV below the conduction-band bottom.", "At a charge of 0, with four unpaired electrons and 93% of the atoms' spin on one Fe, it has 4 S at 2.34 Å, where Zn had 4 S at 2.33 Å. At a charge of −1, with three unpaired electrons and 97% of the atoms' spin on one Fe, it has 4 S at 2.32 Å, where Zn had 4 S at 2.33 Å. At a charge of +1, with five unpaired electrons and 83% of the atoms' spin on one Fe, it has 4 S at 2.30 Å, where Zn had 4 S at 2.33 Å.", "Formation energy, not settled: 0.22 eV with the Fermi level in mid-gap (−0.88 eV at the valence-band top and −0.29 eV at the conduction-band bottom), under the conditions of growth that favour the defect most, with chemical potentials, counted from the elements at 0 K, of 0.00 eV for Fe and −0.86 eV for Zn, in equilibrium with solid FeS from the Materials Project. Where the energy is below zero, the defect would form until it had moved the Fermi level.", "At a charge of +1 the defect can capture an electron from the conduction-band bottom, which frees 2.28 eV. Its luminescence isn't settled, since its levels aren't, so these numbers are only for information. The atoms then move, by 2.0 amu^½ Å in mass-weighted distance, and give 0.29 eV to phonons, so the emission peaks at 2.00 eV. Of that relaxation, 0.03 eV is the correction for the cell's size, mostly for the ions' polarisation beyond it. The motion and its forces are only those within the cell. By the forces that set off that motion, the phonons' mean energy is 35 meV, and so the Huang–Rhys factor is 8.2. That makes the band 0.24 eV wide at half its height in the cold, and 0.31 eV at 300 K. The two states' parabolas cross 3.5 eV up, which is the classical barrier to capture without light. Any error in HSE06's gap passes into these energies.", "At a charge of +2 at least one starting structure didn't settle, or rearranged the whole cell, and is left out. Where Fe has a partly filled d or f shell, its levels are less sure, since r²SCAN misplaces such a shell. At a charge of +2 a state with two unpaired electrons lay lowest in PBEsol, but had some of its charge in a band. So the one that was kept, with no unpaired electrons, may be an excited state, and that charge more stable than it seems.", "Another form of this crystal is 1 meV per atom lower, so this one may be unstable to a distortion that this supercell can't hold."]}, "run_times": {"this_property": ["Our DFT code, r²SCAN single point (20 atoms, 36 k-points): 9 s on 4 vCPUs (AMD EPYC).", "Our DFT code, HSE06 single point (20 atoms, 36 k-points): 36 s on 16 vCPUs (AMD EPYC).", "Our DFT code, r²SCAN single point with band energies (20 atoms, 64 k-points, bands at 4 k-points): 15 s on 4 vCPUs (AMD EPYC).", "Our DFT code, r²SCAN DFPT Γ-point phonons, permittivity and Born charges with their ground state (20 atoms, 49 k-points, further k-points of its own for the field's response): 92 s on 16 vCPUs (AMD EPYC).", "pydefect, finite-size charge corrections, 25 runs: 2 to 5 s each on 4 vCPUs, summing to 85 s.", "Its runs, timed or not, include those on the perfect crystal, and any on an element, but not those behind its hull of competing phases."]}}